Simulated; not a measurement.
{"formula": "C18H13BrS", "space_group": "P-1", "property": "band gap", "method": {"name": "HSE06, without phonons or spin–orbit coupling, but for the values that name the coupling", "program": "dft", "known_error": ""}, "notes": ["Coordinates of k are in the reciprocal axes of the conventional cell."], "structure": {"cell": {"a": 7.189, "b": 9.185, "c": 10.725, "alpha": 78.9, "beta": 75.49, "gamma": 85.6}, "sites": [["C", "2i", 0.0275, 0.31, 0.002], ["C", "2i", 0.0305, 0.1859, 0.0987], ["C", "2i", 0.1219, 0.6652, 0.061], ["C", "2i", 0.1167, 0.9148, 0.8685], ["C", "2i", 0.1582, 0.5783, 0.6425], ["C", "2i", 0.1751, 0.7158, 0.5568], ["C", "2i", 0.207, 0.2909, 0.6532], ["C", "2i", 0.2114, 0.452, 0.5901], ["C", "2i", 0.2478, 0.7279, 0.4234], ["C", "2i", 0.2652, 0.8925, 0.9323], ["C", "2i", 0.2685, 0.7665, 0.0287], ["C", "2i", 0.2844, 0.2057, 0.5384], ["C", "2i", 0.2868, 0.4653, 0.4539], ["C", "2i", 0.3134, 0.6021, 0.3633], ["C", "2i", 0.3364, 0.3246, 0.4189], ["C", "2i", 0.4034, 0.5881, 0.2307], ["C", "2i", 0.4211, 0.3155, 0.2909], ["C", "2i", 0.4551, 0.4484, 0.1996], ["H", "2i", 0.0612, 0.2593, 0.707], ["H", "2i", 0.1052, 0.5766, 0.7466], ["H", "2i", 0.1488, 0.1673, 0.1463], ["H", "2i", 0.1426, 0.3882, 0.9749], ["H", "2i", 0.1252, 0.5673, 0.1352], ["H", "2i", 0.1137, 0.0133, 0.7947], ["H", "2i", 0.1303, 0.8162, 0.5969], ["H", "2i", 0.175, 0.1349, 0.5287], ["H", "2i", 0.2949, 0.2678, 0.725], ["H", "2i", 0.3774, 0.9732, 0.908], ["H", "2i", 0.4082, 0.1327, 0.5516], ["H", "2i", 0.4673, 0.2105, 0.2594], ["H", "2i", 0.4741, 0.558, 0.9011], ["S", "2i", 0.469, 0.7389, 0.0988], ["Br", "2i", 0.2486, 0.9267, 0.328]], "relaxed_in": "r²SCAN+rVV10", "starting_structure": "a measured one from the Crystallography Open Database"}, "values": {"band_gap_eV": 3.4, "gap_type": "indirect", "valence_top_at": "zone-boundary point k = (0, 0, 0.5)", "conduction_bottom_at": "zone-boundary point k = (0.5, 0, 0)", "least_direct_gap_eV": 3.48, "least_direct_gap_at": "zone-boundary point k = (0, 0, 0.5)", "band_gap_with_spin_orbit_eV": 3.4}, "ground_state": {"method": "r²SCAN+rVV10", "program": "dft", "energy_above_hull_meV_per_atom": 165, "band_gap_eV": 2.64, "magnetic_order": "none"}, "notes_on_the_results": {"notes": ["Spin–orbit coupling doesn't change the gap in r²SCAN on this structure, and so is taken not to change HSE06's."]}, "run_times": {"this_property": ["HSE06 single point with band energies (66 atoms, 18 k-points, bands at 7 k-points): 68 s on 32 vCPUs (Intel Xeon).", "r²SCAN single point, 2 runs (66 atoms): 9 s (18 k-points) and 22 s (60 k-points) on 16 vCPUs (AMD EPYC).", "r²SCAN single point with band energies, 3 runs (66 atoms, 18 k-points): from 12 s (bands at 15 k-points) to 57 s (bands at 96 k-points) on 16 vCPUs (AMD EPYC), summing to 87 s.", "r²SCAN+SOC single point with band energies (66 atoms, 18 k-points, with a search for the band edges over many further k-points): 20 s on 16 vCPUs (AMD EPYC).", "Together these used 73 vCPU-minutes.", "Of these, the runs added for a study of the band edges with spin–orbit coupling (methods run: r²SCAN, r²SCAN+SOC) used 37 vCPU-minutes.", "A calculation may also rest on runs that weren't added for it."]}}